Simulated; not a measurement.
{"guest": "Pd", "face": "RhAl(110)", "about": "Pd in place of Rh, from the face inwards. That bears on whether it gathers at the face of a growing film of RhAl, or is buried in it. The face was cut from the crystal with a = 2.99 Å, with Al and Rh outermost.", "method": "Plane-wave PAW DFT in VASP 6.6.1, with its usual datasets at 450 eV. rev-vdW-DF2 made the structures, from the proposals of the learned potential PET-MAD. RPBE, BEEF-vdW and r²SCAN+rVV10 are single points on those, with all lengths scaled to each one's own lattice. The face is an ideal one, in a small cell with no other defect, and energies are electronic unless they say otherwise. The slab is Al36Rh36, 10.7 Å thick with its lowest 24 atoms held, in a cell of 0.76 nm² by 24.1 Å. Its k-mesh is 3×3 for structures and 4×4 shifted for energies, which are extrapolated from a Gaussian smearing of 0.2 eV, and have a dipole correction. The slab's runs have no spin, and each state was tested for a magnet from one start in rev-vdW-DF2. Against rev-vdW-DF2's, lengths are +1.1% in RPBE, +0.7% in BEEF-vdW, -0.5% in r²SCAN+rVV10. The guest is counted from solid Pd, and the atom that it replaces from solid Rh, which needn't be in equilibrium with this compound.", "search": "One Rh atom was replaced in each of 3 of its planes. At each site, PET-MAD relaxed 32 starts up to 1.5 Å off the site, and DFT the lowest one or two that stayed within 2.4 Å of it and left the other atoms on theirs. Any structure in which whole planes of the film had slid was set aside, even if lower, since these values are for the unfaulted film. The guest may be lower between the atoms, on top of the face, or where a neighbour has filled the site, none of which is sought here, and nor is any barrier.", "known_errors": ["Our check against measurements, mostly quoted ones, had only lone atoms in pure metals, with no halogen and only two on a lattice site. It added the interstitials' zero-point energies. For the deepest H's energy against the enthalpy of solution in the bulk, in 14 cases (H), rev-vdW-DF2 was off by a mean 0.11 eV (24% of their mean size), and by 21% in the changes between them, which met our mark. The first figure is 42% in RPBE, 52% in BEEF-vdW and 23% in r²SCAN+rVV10. For the face's state against the deepest, beside the enthalpy of segregation, in 15 cases (C, S, Si and H), rev-vdW-DF2 was off by a mean 0.29 eV (23% of their mean size), and by 56% in the changes between them, which missed our mark. The first figure is 25% in RPBE, 25% in BEEF-vdW and 30% in r²SCAN+rVV10. Those on a lattice site were off by 0.70 eV (50%) and 0.75 eV (79%), against measurements that we had marked beforehand as weak.", "In random samples, the differences between a case's states and tops moved by a mean 0.01 eV (1% of their mean size) and at most 0.10 eV, in 174 cases, with two more k-points each way in rev-vdW-DF2. Lone atoms' formation energies then moved by a mean 0.01 eV (1% of their mean size) and at most 0.14 eV, in 171 cases. The Bader charges' grid wasn't tested.", "Our DFT code, a second code with its own datasets, differed on the energies between states and tops by a mean 0.02 eV (1% of their mean size) and at most 0.14 eV, in 122 cases, and in r²SCAN+rVV10 by a mean 0.02 eV (1% of their mean size) and at most 0.15 eV, in 122 cases. It didn't repeat the formation energies.", "On lattice sites, a larger slab moved those differences in rev-vdW-DF2 by a mean 0.11 eV (13% of their mean size) and at most 0.53 eV, in 18 cases, and the formation energies by a mean 0.09 eV (5% of their mean size) and at most 0.59 eV, in 20 cases.", "Between the atoms, a larger slab moved those differences in rev-vdW-DF2 by a mean 0.08 eV (4% of their mean size) and at most 0.37 eV, in 9 cases, and the formation energies by a mean 0.05 eV (4% of their mean size) and at most 0.20 eV, in 9 cases.", "With three times the starts, on the same potential, 1 of 119 states and 1 of 15 tops were new or over 0.05 eV lower."], "sites": [{"site_under_the_outermost_atoms_Å": 0.2, "the_guest_lies": "in the site", "formation_energy_eV": {"rev-vdW-DF2": -0.11, "RPBE": -0.04, "BEEF-vdW": 0.02, "r²SCAN+rVV10": -0.04, "range": "0.13 eV, of values near zero", "signs": "too near zero to tell"}, "energy_over_that_at_4.3_Å_eV": {"rev-vdW-DF2": -0.66, "RPBE": -0.63, "BEEF-vdW": -0.64, "r²SCAN+rVV10": -0.72, "range": "0.09 eV, 14% of their mean size", "signs": "agree"}, "in_rev-vdW-DF2": {"move_off_the_site_Å": 0.06, "height_over_the_clean_face's_outermost_atoms_Å": -0.13, "nearest_neighbours_Å": {"Al": [2.55, 2.55, 2.63, 2.63, 2.64, 2.64], "Rh": [2.97, 2.97, 2.98, 2.98]}, "bader_charge_e": -1.45, "largest_move_of_a_film_atom_Å": 0.05, "it_and_its_neighbours_Å": "Pd 0.00 0.00 -0.13; Al -0.50 1.42 -2.19; Al 0.50 -1.42 -2.19; Al -1.51 -2.15 0.02; Al 1.51 2.15 0.02; Al 2.53 -0.72 0.02; Al -2.53 0.72 0.02; Rh -1.98 -0.70 -2.24; Rh 1.98 0.70 -2.24; Rh -0.99 2.81 -0.19; Rh 0.99 -2.81 -0.19"}}, {"site_under_the_outermost_atoms_Å": 2.3, "the_guest_lies": "in the site", "formation_energy_eV": {"rev-vdW-DF2": 0.3, "RPBE": 0.36, "BEEF-vdW": 0.43, "r²SCAN+rVV10": 0.42, "range": "0.13 eV, 34% of their mean size", "signs": "agree"}, "energy_over_that_at_4.3_Å_eV": {"rev-vdW-DF2": -0.25, "RPBE": -0.22, "BEEF-vdW": -0.23, "r²SCAN+rVV10": -0.26, "range": "0.04 eV, 17% of their mean size", "signs": "agree"}, "in_rev-vdW-DF2": {"move_off_the_site_Å": 0.01, "height_over_the_clean_face's_outermost_atoms_Å": -2.24, "nearest_neighbours_Å": {"Al": [2.58, 2.58, 2.62, 2.62, 2.62, 2.62, 2.78, 2.78], "Rh": [2.93, 2.94, 2.96, 2.96, 2.97, 2.97]}, "bader_charge_e": -1.38, "largest_move_of_a_film_atom_Å": 0.09, "it_and_its_neighbours_Å": "Pd 0.00 0.00 -2.24; Al -0.50 1.43 -4.34; Al 0.50 -1.43 -4.34; Al 1.51 2.14 -2.17; Al -1.51 -2.14 -2.17; Al -2.52 0.71 -2.17; Al 2.52 -0.71 -2.17; Al -0.50 1.43 0.09; Al 0.50 -1.43 0.09; Rh -1.98 -0.70 -0.19; Rh 1.98 0.70 -0.19; Rh -1.98 -0.70 -4.32; Rh 1.98 0.70 -4.32; Rh -0.99 2.80 -2.25; Rh 0.99 -2.80 -2.25"}}, {"site_under_the_outermost_atoms_Å": 4.3, "the_guest_lies": "in the site", "formation_energy_eV": {"rev-vdW-DF2": 0.55, "RPBE": 0.58, "BEEF-vdW": 0.66, "r²SCAN+rVV10": 0.68, "range": "0.13 eV, 21% of their mean size", "signs": "agree"}, "in_rev-vdW-DF2": {"move_off_the_site_Å": 0.01, "height_over_the_clean_face's_outermost_atoms_Å": -4.32, "nearest_neighbours_Å": {"Al": [2.62, 2.62, 2.62, 2.62, 2.62, 2.62, 2.66, 2.66], "Rh": [2.95, 2.95, 2.97, 2.97, 2.98, 2.98]}, "bader_charge_e": -1.51, "largest_move_of_a_film_atom_Å": 0.05, "it_and_its_neighbours_Å": "Pd 0.00 0.00 -4.32; Al 1.51 2.14 -4.30; Al -1.51 -2.14 -4.30; Al -0.50 1.42 -6.46; Al 0.50 -1.42 -6.46; Al 2.52 -0.71 -4.30; Al -2.52 0.71 -4.30; Al 0.51 -1.43 -2.14; Al -0.51 1.43 -2.14; Rh 1.98 0.70 -2.26; Rh -1.98 -0.70 -2.26; Rh 1.98 0.70 -6.42; Rh -1.98 -0.70 -6.42; Rh -0.99 2.80 -4.33; Rh 0.99 -2.81 -4.33"}}], "run_times": ["rev-vdW-DF2 single points on a crystal at several volumes in VASP, 3 runs (1 to 2 atoms): 361 to 419 s each on 16 vCPUs (AMD EPYC).", "RPBE single points on a crystal at several volumes in VASP, 3 runs (1 to 2 atoms): 25 to 28 s each on 16 vCPUs (AMD EPYC, Intel Xeon).", "BEEF-vdW single points on a crystal at several volumes in VASP, 3 runs (1 to 2 atoms): 225 to 402 s each on 16 vCPUs (AMD EPYC, Intel Xeon).", "r²SCAN+rVV10 single points on a crystal at several volumes in VASP, 3 runs (1 to 2 atoms): 82 to 111 s each on 16 vCPUs (AMD EPYC).", "a search with the learned potential PET-MAD, 4 runs (72 atoms): 38 to 56 s each on 16 vCPUs (AMD EPYC, Intel Xeon).", "rev-vdW-DF2 relaxation of a slab in VASP, with the learned potential PET-MAD choosing the steps, 5 runs (72 atoms): 857 to 1,335 s each on 16 vCPUs (AMD EPYC, Intel Xeon).", "rev-vdW-DF2 single point on a slab in VASP, with Bader's charges by critic2, 4 runs (72 atoms): 408 to 823 s each on 16 vCPUs (AMD EPYC).", "RPBE, BEEF-vdW and r²SCAN+rVV10 single points on a slab in VASP, 4 runs (72 atoms): 2,461 to 3,414 s each on 16 vCPUs (AMD EPYC).", "rev-vdW-DF2 test for spin in VASP, 4 runs (72 atoms): 3,029 to 9,857 s each on 16 vCPUs (AMD EPYC, Intel Xeon)."]}